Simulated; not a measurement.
{"formula": "Li4MnV3(PO4)4", "space_group": "Pm", "property": "electric field gradients and quadrupole couplings", "method": {"name": "r²SCAN+U (U = 1.7 eV on Mn and 1 eV on V)", "program": "dft", "known_error": "In our tests on 74 crystals, none a known magnet or with a U, 83 quadrupole couplings lay typically 10% from the measured ones, but small ones can be far off, and in four salts with nearly degenerate d orbitals Fe's Mössbauer splittings were mostly 1.6 to 3 times too large."}, "notes": ["The gradients are for atoms at rest. Vzz is the tensor's principal value of largest size. A coupling is the size of eQVzz/h, for the isotope's tabulated quadrupole moment Q (Stone, IAEA, INDC(NDS)-0833, 2021). A site's number counts its element's sites in the structure's order.", "The gradients are those of the magnetic state, whose order, uneven filling of the orbitals or slight distortion can give a site a gradient or an asymmetry that the structure's symmetry forbids. Where it makes a site's atoms differ, the largest is given. An NQR line leaves out the hyperfine field of that order, which would split it.", "The remaining notes are on the crystal's structure and ground state.", "In our tests on oxides, the gap in r²SCAN with a U missed measured ones by 0.5 eV on average, and was about as often too wide as too narrow.", "r²SCAN+U can choose the wrong magnetic order, or give one to a crystal that really has none."], "caution": "Some of these results are doubtful; see the notes after them.", "values": {"sites": {"Li1": {"Vzz_1e21_V_per_m2": -0.059, "asymmetry": 0.7, "isotope": "7Li", "quadrupole_coupling_size_MHz": 0.057, "highest_NQR_line_MHz": 0.031}, "Li2": {"Vzz_1e21_V_per_m2": -0.066, "asymmetry": 0.39, "isotope": "7Li", "quadrupole_coupling_size_MHz": 0.064, "highest_NQR_line_MHz": 0.033}, "Mn": {"Vzz_1e21_V_per_m2": 3.39, "asymmetry": 0.24, "isotope": "55Mn", "quadrupole_coupling_size_MHz": 27.0, "highest_NQR_line_MHz": 8.02}, "V1": {"Vzz_1e21_V_per_m2": 1.11, "asymmetry": 0.84, "Vzz_axis": "at 73° to its shortest bond (to O)", "isotope": "51V", "quadrupole_coupling_size_MHz": 1.4, "highest_NQR_line_MHz": 0.278}, "V2": {"Vzz_1e21_V_per_m2": 0.94, "asymmetry": 0.7, "Vzz_axis": "at 61° to its shortest bond (to O)", "isotope": "51V", "quadrupole_coupling_size_MHz": 1.18, "highest_NQR_line_MHz": 0.24}, "V3": {"Vzz_1e21_V_per_m2": 1.08, "asymmetry": 0.65, "Vzz_axis": "at 68° to its shortest bond (to O)", "isotope": "51V", "quadrupole_coupling_size_MHz": 1.36, "highest_NQR_line_MHz": 0.278}, "P1": {"Vzz_1e21_V_per_m2": -1.71, "asymmetry": 0.52}, "P2": {"Vzz_1e21_V_per_m2": -1.51, "asymmetry": 0.48}, "P3": {"Vzz_1e21_V_per_m2": -1.74, "asymmetry": 0.65}, "P4": {"Vzz_1e21_V_per_m2": -1.72, "asymmetry": 0.76}, "O1": {"Vzz_1e21_V_per_m2": 8.4, "asymmetry": 0.27, "isotope": "17O", "quadrupole_coupling_size_MHz": 5.2, "highest_NQR_line_MHz": 1.54}, "O2": {"Vzz_1e21_V_per_m2": 8.56, "asymmetry": 0.3, "isotope": "17O", "quadrupole_coupling_size_MHz": 5.3, "highest_NQR_line_MHz": 1.56}, "O3": {"Vzz_1e21_V_per_m2": 8.37, "asymmetry": 0.31, "isotope": "17O", "quadrupole_coupling_size_MHz": 5.18, "highest_NQR_line_MHz": 1.53}, "O4": {"Vzz_1e21_V_per_m2": 8.51, "asymmetry": 0.25, "isotope": "17O", "quadrupole_coupling_size_MHz": 5.27, "highest_NQR_line_MHz": 1.56}, "O5": {"Vzz_1e21_V_per_m2": 8.52, "asymmetry": 0.25, "isotope": "17O", "quadrupole_coupling_size_MHz": 5.27, "highest_NQR_line_MHz": 1.56}, "O6": {"Vzz_1e21_V_per_m2": 8.58, "asymmetry": 0.25, "isotope": "17O", "quadrupole_coupling_size_MHz": 5.31, "highest_NQR_line_MHz": 1.57}, "O7": {"Vzz_1e21_V_per_m2": 8.63, "asymmetry": 0.26, "isotope": "17O", "quadrupole_coupling_size_MHz": 5.34, "highest_NQR_line_MHz": 1.58}, "O8": {"Vzz_1e21_V_per_m2": 8.59, "asymmetry": 0.25, "isotope": "17O", "quadrupole_coupling_size_MHz": 5.32, "highest_NQR_line_MHz": 1.58}, "O9": {"Vzz_1e21_V_per_m2": 8.33, "asymmetry": 0.41, "isotope": "17O", "quadrupole_coupling_size_MHz": 5.15, "highest_NQR_line_MHz": 1.5}, "O10": {"Vzz_1e21_V_per_m2": 8.35, "asymmetry": 0.3, "isotope": "17O", "quadrupole_coupling_size_MHz": 5.17, "highest_NQR_line_MHz": 1.52}, "O11": {"Vzz_1e21_V_per_m2": 8.35, "asymmetry": 0.41, "isotope": "17O", "quadrupole_coupling_size_MHz": 5.17, "highest_NQR_line_MHz": 1.5}, "O12": {"Vzz_1e21_V_per_m2": 8.24, "asymmetry": 0.36, "isotope": "17O", "quadrupole_coupling_size_MHz": 5.1, "highest_NQR_line_MHz": 1.49}}}, "structure": {"cell": {"a": 4.706, "b": 6.037, "c": 10.368, "beta": 89.97}, "sites": [["Li", "2c", 0, 0.2487, 0], ["Li", "2c", 0.5006, 0.2518, 0.498], ["Mn", "1a", 0.9748, 0, 0.7221], ["V", "1a", 0.5232, 0, 0.2255], ["V", "1b", 0.0216, 0.5, 0.2733], ["V", "1b", 0.4799, 0.5, 0.7758], ["P", "1a", 0.0921, 0, 0.4079], ["P", "1a", 0.4116, 0, 0.9124], ["P", "1b", 0.5906, 0.5, 0.0907], ["P", "1b", 0.9117, 0.5, 0.5906], ["O", "1a", 0.2132, 0, 0.5458], ["O", "1a", 0.2892, 0, 0.0503], ["O", "1a", 0.7352, 0, 0.9074], ["O", "1a", 0.7684, 0, 0.4043], ["O", "1b", 0.2352, 0.5, 0.596], ["O", "1b", 0.2672, 0.5, 0.0958], ["O", "1b", 0.7111, 0.5, 0.9526], ["O", "1b", 0.7925, 0.5, 0.4524], ["O", "2c", 0.2285, 0.2035, 0.3386], ["O", "2c", 0.2772, 0.2033, 0.8427], ["O", "2c", 0.7281, 0.2971, 0.1606], ["O", "2c", 0.7741, 0.2978, 0.6607]], "relaxed_in": "r²SCAN+U (U = 1.7 eV on Mn and 1 eV on V)", "starting_structure": "a calculated one from the Materials Project"}, "ground_state": {"method": "r²SCAN+U", "program": "dft", "energy_above_hull_meV_per_atom": 10, "magnetic_order": "ferrimagnetic", "kind_of_order_is_decided_in_this_method": false}, "notes_on_the_results": {"notes": ["By Löwdin's projections, V1's d orbitals hold 3.53 electrons, and dxy + dx²−y² − (dxz + dyz)/2 − dz² is −0.08, with z along the axis of Vzz; V2's d orbitals hold 3.53 electrons, and dxy + dx²−y² − (dxz + dyz)/2 − dz² is −0.09, with z along the axis of Vzz; V3's d orbitals hold 3.52 electrons, and dxy + dx²−y² − (dxz + dyz)/2 − dz² is −0.09, with z along the axis of Vzz. These counts move charge from anions to cations, so they compare only between sites with like neighbours, and to about 0.03 electron. A positive imbalance makes Vzz more positive, but uneven p orbitals, which aren't counted, often outweigh it.", "Where the asymmetry is near 1, Vzz's sign and axis say little.", "The remaining notes are on the crystal's structure and ground state.", "The magnetic order is undecided, since the lowest states are too close to rank with confidence."]}, "run_times": {"this_property": ["r²SCAN+U single point with electric field gradients (28 atoms, 120 k-points, spin-polarised): 33 s on 16 vCPUs (AMD EPYC).", "r²SCAN+U single point (28 atoms, 120 k-points, spin-polarised): 2.2 min on 16 vCPUs (Intel Xeon).", "Together these used 45 vCPU-minutes."]}}